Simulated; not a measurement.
{"formula": "Nb2PtGa3", "space_group": "P6_3/mmc", "property": "relaxed structure and formation energy", "method": {"name": "r²SCAN", "program": "dft", "known_error": "On alloys and other crystals with few anions or none in our tests, it missed measured formation enthalpies by 0.05 eV per atom and volumes by 1.5% on average. Its competing phases and elements may have used any of our builds. Put on one zero, their energies agreed within 0.13 meV per atom in nine of ten, but about one magnetic run in fifty ended in another state."}, "notes": ["A learned potential took the relaxation's first steps, and DFT finished it. No distortion of lower symmetry was looked for, except any that an order of spins or orbitals brings, so the crystal may be unstable against one.", "The values with spin–orbit coupling rest on a further run, with no atom moved. All the others leave it out.", "The hull is built from a list of measured and predicted phases of these elements, in the same method. Most of those were relaxed by a learned potential and then loosely by DFT, which in a few left the potential's cell as it was.", "In our tests the cohesive energies of 22 transition metals missed by 0.4 eV per atom on average, and a compound carries its elements' errors in proportion.", "The states at the Fermi level are averaged over about 0.1 eV.", "The formation energy is relative to bcc Nb, fcc Pt and α-Ga.", "Our list of phases has no other structure of this formula, so none was compared."], "structure": {"cell": {"a": 5.171, "c": 8.029}, "sites": [["Nb", "4f", "1/3", "2/3", 0.0742], ["Pt", "2a", 0, 0, 0], ["Ga", "6h", 0.8267, 0.6534, 0.25]], "relaxed_in": "r²SCAN", "before_relaxation": {"source": "a calculated one from the Alexandria database", "space_group": "P6_3/mmc", "cell": {"a": 5.221, "c": 8.074}, "sites": [["Nb", "4f", "1/3", "2/3", 0.0751], ["Pt", "2a", 0, 0, 0], ["Ga", "6h", 0.8265, 0.653, 0.25]]}}, "values": {"formation_energy_eV_per_atom": -0.567, "energy_above_hull_meV_per_atom": 0, "cohesive_energy_eV_per_atom": 5.08, "band_gap_eV": 0.0, "states_at_fermi_level_per_eV_per_atom": 0.25, "unenhanced_sommerfeld_coefficient_mJ_per_K2_per_mol_of_atoms": 0.58, "density_g_per_cm3": 10.54, "volume_Å3_per_atom": 15.49, "magnetic_order": "none", "formation_energy_with_spin_orbit_eV_per_atom": -0.561, "band_gap_with_spin_orbit_eV": 0.0, "states_at_fermi_level_with_spin_orbit_per_eV_per_atom": 0.25, "dimensions_of_bonding": 3, "is_polar": false, "nearest_neighbours_Å": {"Ga–Ga": 2.48, "Pt–Ga": 2.54, "Nb–Nb": 2.82}, "neighbours": {"Nb": "4 Nb (1 at 2.82 and 3 at 3.21 Å), 9 Ga (6 at 2.95 and 3 at 2.97 Å) and 3 Pt at 3.04 Å", "Pt": "6 Ga at 2.54 Å and 6 Nb at 3.04 Å [icosahedron]", "Ga": "4 Ga (2 at 2.48 and 2 at 2.69 Å), 2 Pt at 2.54 Å and 6 Nb (4 at 2.95 and 2 at 2.97 Å) [icosahedron]"}, "lowest_mixture_of_other_formulas": [{"formula": "NbGa2", "space_group": "Pnma", "share_of_atoms": 0.5, "formation_energy_eV_per_atom": -0.378, "structure_is_by_analogy": true}, {"formula": "NbPtGa", "space_group": "F-43m", "share_of_atoms": 0.5, "formation_energy_eV_per_atom": -0.723, "structure_is_from": "Alexandria"}], "energy_above_that_mixture_meV_per_atom": -16}, "notes_on_the_results": {"notes": ["The relaxed crystal is itself among the listed phases, one from Alexandria.", "No lower state came from starting with parallel spins.", "Its electrons could fill whole bands, but these overlap the next by at least 1.08 eV."]}, "run_times": {"relaxation_and_ground_state": ["The learned potential PET-MAD, first guess at the structure, which DFT may not use (12 atoms): 13 s on 4 vCPUs (AMD EPYC).", "r²SCAN single point, 5 runs (12 atoms): from 10 s (75 k-points, spin-polarised) to 18 s (600 k-points) on 4 vCPUs (AMD EPYC), summing to 65 s.", "r²SCAN relaxation, 2 runs (12 atoms): 9 s (245 k-points, 5 steps) and 11 s (600 k-points, 4 steps) on 16 vCPUs (AMD EPYC).", "r²SCAN single point with band energies (12 atoms, 320 k-points, bands at 125 k-points): 12 s on 16 vCPUs (AMD EPYC).", "r²SCAN single point with density of states (12 atoms, 144 k-points, 1,152-point k-mesh for the density of states): 20 s on 4 vCPUs (AMD EPYC).", "r²SCAN+SOC single point with density of states (12 atoms, 144 k-points, 1,152-point k-mesh for the density of states): 14 s on 16 vCPUs (AMD EPYC).", "Together these used 19 vCPU-minutes."]}}